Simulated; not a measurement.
{"title": "Au dissolved in hexagonal NbN", "series": ["Au in conducting nitrides, between the sites", "Au in conducting nitrides, on a metal's site", "Au in conducting nitrides, on a non-metal's site", "Guests in hexagonal NbN, between the sites", "Guests in hexagonal NbN, on the N site", "Guests in hexagonal NbN, on the Nb site"], "method": "Plane-wave PAW DFT in our DFT code, in a neutral periodic cell of the ideal crystal, of fixed size, at 0 K, with no zero-point energy or spin–orbit coupling. The learned potential PET-OMat-S 1.0 proposed starting structures, and gives none of the values. r²SCAN relaxed them with quicker settings: a 2×2×2 k-mesh, a smearing of 0.2 eV, coarser grids, larger cores for a host's late metals, and plane waves that fade out around 390 eV. r²SCAN's energies are single points at those structures, on a 6×6×6 mesh (interpolated from a coarser one) with that cutoff at 510 eV and a search for lower electronic and magnetic states, and are extrapolated from a smearing of 0.1 eV to none. PBEsol, RPBE and optB86b-vdW gave single points on the coarse mesh, with spin only where r²SCAN has moments and with those structures stretched to each one's own lattice, and take r²SCAN's correction for the mesh.", "definitions": "A solution energy is that of putting one guest atom in the crystal, and is positive where that costs energy. The guest comes from face-centred cubic Au. A removed host atom goes to a reservoir at either of two limits. Each is where the host meets that pure element (body-centred cubic Nb; N₂ gas) or, if that comes first, where the other element's vacancies cost nothing. Each method has its own limits, which are named as in r²SCAN. These are outer bounds, which ignore antisites, the host's other compounds and any that the guest would form. A relaxation volume is by how much the defect would swell the crystal at a fixed shape (which the bulk modulus also assumes), from the cell's pressure. The strain energy is roughly what that swelling would take off the solution energy, and hasn't been taken off. A route's highest saddle includes the making of any vacancy, and so is its activation energy in equilibrium, along its easiest direction. Routes and sites that aren't listed aren't compared, and may be lower.", "known_errors": "These solution energies haven't been checked against measurements. Interstitials' barriers in compounds haven't been checked against measurements. In compounds, activation energies were on average 51% off the measured ones, and 9 of 10 were too high. That misses our mark for the values. In tests, a final mesh 1.6 times as dense moved 9 solution energies by 0.03 eV on average (0.9% of their size, and 0.06 eV at most). Cells of twice the size moved 15 solution energies by 0.05 eV on average (1.4% of their size, and 0.19 eV at most). VASP in our DFT code's place moved 9 solution energies by 0.01 eV on average (0.3% of their size, and 0.03 eV at most).", "doubts": ["Some of these results are doubtful; see the notes after them."], "host": {"name": "hexagonal NbN", "structure": "WC type", "space_group": "P-6m2 (187)", "r²SCAN lattice constants, Å": [2.953, 2.953, 2.876], "r²SCAN bulk modulus, GPa": 332, "supercell": "128 sites, at least 11.5 Å from their images", "formation energy, eV per atom": {"r²SCAN": -1.33, "PBEsol": -1.33, "RPBE": -0.95, "optB86b-vdW": -1.34}, "r²SCAN mean Bader charges, e": {"Nb": 1.59, "N": -1.59}, "r²SCAN chemical potentials, in eV from the pure elements'": {"Nb-rich": {"Nb": 0.0, "N": -2.66}, "N-rich": {"Nb": -2.66, "N": 0.0}}}, "sites": {"on the Nb site": {"solution energy, eV": {"against pure Nb": {"r²SCAN": 5.69, "PBEsol": 5.38, "RPBE": 5.19, "optB86b-vdW": 5.4}, "Nb-rich": {"r²SCAN": 5.69, "PBEsol": 5.38, "RPBE": 5.19, "optB86b-vdW": 5.4}, "N-rich": {"r²SCAN": 3.03, "PBEsol": 2.71, "RPBE": 3.28, "optB86b-vdW": 2.73}}, "agreement": "r²SCAN, PBEsol, RPBE and optB86b-vdW put its value against pure Nb from 5.19 to 5.69 eV, a spread of 9% of r²SCAN's value.", "in r²SCAN": {"guest's nearest atoms' distances, Å": {"N": [2.43, 2.43, 2.43, 2.43, 2.43, 2.43], "Nb": [2.81, 2.81, 2.94, 2.94, 2.94, 2.94, 2.94, 2.94]}, "guest's Bader charge, e": -0.05, "guest's Bader volume, Å³": 16.5, "guest's moment, μB": 0.0, "relaxation volume, Å³": 3.2, "those distances in the perfect crystal, Å": {"N": [2.23, 2.23, 2.23, 2.23, 2.23, 2.23], "Nb": [2.88, 2.88]}, "guest's distance from the site, Å": 0.0, "largest move of a host atom, Å": 0.2, "strain energy of the fixed cell, eV": 0.01, "atoms around the guest (x y z from it, Å)": "N -1.62 -0.94 1.55; N -1.62 -0.94 -1.55; N 0.00 1.88 -1.55; N 0.00 1.88 1.55; N 1.62 -0.94 1.55; N 1.62 -0.94 -1.55; Nb 0.00 0.00 -2.81; Nb 0.00 0.00 2.81; Nb -1.49 -2.53 0.00; Nb -2.94 -0.03 0.00; Nb 1.45 2.56 0.00; Nb -1.45 2.56 0.00; Nb 1.49 -2.53 0.00; Nb 2.94 -0.03 0.00"}}, "on the N site": {"solution energy, eV": {"against pure N": {"r²SCAN": 11.16, "PBEsol": 10.99, "RPBE": 10.03, "optB86b-vdW": 10.89}, "Nb-rich": {"r²SCAN": 8.5, "PBEsol": 8.33, "RPBE": 8.12, "optB86b-vdW": 8.22}, "N-rich": {"r²SCAN": 11.16, "PBEsol": 10.99, "RPBE": 10.03, "optB86b-vdW": 10.89}}, "agreement": "r²SCAN, PBEsol, RPBE and optB86b-vdW put its value against pure N from 10.03 to 11.16 eV, a spread of 10% of r²SCAN's value.", "in r²SCAN": {"guest's nearest atoms' distances, Å": {"Nb": [2.43, 2.43, 2.44, 2.44, 2.44, 2.44], "N": [2.95, 2.95, 3.0, 3.0, 3.0, 3.0, 3.01, 3.01]}, "guest's Bader charge, e": -1.0, "guest's Bader volume, Å³": 16.8, "guest's moment, μB": 0.13, "relaxation volume, Å³": 18.9, "those distances in the perfect crystal, Å": {"Nb": [2.23, 2.23, 2.23, 2.23, 2.23, 2.23], "N": [2.88, 2.88]}, "guest's distance from the site, Å": 0.0, "largest move of a host atom, Å": 0.21, "strain energy of the fixed cell, eV": 0.27, "atoms around the guest (x y z from it, Å)": "Nb 0.00 -1.87 1.55; Nb 0.00 -1.87 -1.55; Nb -1.62 0.94 1.55; Nb 1.62 0.94 -1.55; Nb -1.62 0.94 -1.55; Nb 1.62 0.94 1.55; N 0.00 0.00 2.95; N 0.00 0.00 -2.95; N 1.48 -2.61 0.00; N -1.48 -2.61 0.00; N 3.00 0.03 0.00; N -3.00 0.03 0.00; N 1.53 2.59 0.00; N -1.53 2.59 0.00"}}, "added, as an interstitial": {"solution energy, eV": {"r²SCAN": 13.21, "PBEsol": 13.04, "RPBE": 12.45, "optB86b-vdW": 12.87}, "agreement": "r²SCAN, PBEsol, RPBE and optB86b-vdW put it from 12.45 to 13.21 eV, a spread of 6% of r²SCAN's value.", "in r²SCAN": {"form": "The guest is on a site of N, 0.04 Å from its centre. An atom of N (2.0 Å from the guest) lies off the sites, 1.9 Å from an atom of Nb.", "guest's nearest atoms' distances, Å": {"N": [2.05], "Nb": [2.43, 2.44, 2.44, 2.45, 2.51, 2.51]}, "guest's Bader charge, e": -0.82, "guest's Bader volume, Å³": 16.2, "guest's moment, μB": 0.07, "relaxation volume, Å³": 28.1, "atoms around the guest (x y z from it, Å)": "N -1.33 -0.76 1.36; Nb 1.62 0.94 -1.54; Nb 0.05 -1.89 -1.55; Nb -1.61 0.99 -1.55; Nb 1.64 0.95 1.55; Nb 0.14 -1.95 1.56; Nb -1.62 1.10 1.56; N 0.03 0.02 -2.94; N 3.03 0.05 0.01; N 1.55 2.61 0.01; N 1.53 -2.62 0.01; N -1.51 2.65 0.01; N 0.15 0.09 3.05; N -1.44 -2.69 -0.11; N -3.05 0.10 -0.11", "strain energy of the fixed cell, eV": 0.59}}}, "compared": {"Nb-rich": {"lowest of these sites": {"r²SCAN": "Nb site", "PBEsol": "Nb site", "RPBE": "Nb site", "optB86b-vdW": "Nb site"}, "each route's highest saddle over the guest on its lowest site, eV": {"as an interstitial": {"r²SCAN": 9.88, "PBEsol": 9.92, "RPBE": 9.4, "optB86b-vdW": 9.79}, "by Nb vacancies": {"r²SCAN": 5.9, "PBEsol": 5.89, "RPBE": 5.22, "optB86b-vdW": 5.88}, "by N vacancies": {"r²SCAN": 7.48, "PBEsol": 7.24, "RPBE": 7.05, "optB86b-vdW": 7.17}}, "lowest of these routes": {"r²SCAN": "by Nb vacancies", "PBEsol": "by Nb vacancies", "RPBE": "by Nb vacancies", "optB86b-vdW": "by Nb vacancies"}}, "N-rich": {"lowest of these sites": {"r²SCAN": "Nb site", "PBEsol": "Nb site", "RPBE": "Nb site", "optB86b-vdW": "Nb site"}, "each route's highest saddle over the guest on its lowest site, eV": {"as an interstitial": {"r²SCAN": 12.54, "PBEsol": 12.58, "RPBE": 11.3, "optB86b-vdW": 12.46}, "by Nb vacancies": {"r²SCAN": 3.24, "PBEsol": 3.22, "RPBE": 3.31, "optB86b-vdW": 3.21}, "by N vacancies": {"r²SCAN": 15.46, "PBEsol": 15.23, "RPBE": 12.78, "optB86b-vdW": 15.18}}, "lowest of these routes": {"r²SCAN": "by Nb vacancies", "PBEsol": "by Nb vacancies", "RPBE": "by Nb vacancies", "optB86b-vdW": "by Nb vacancies"}}}, "notes_on_the_results": {"doubts": ["The route by N vacancies has doubts, which its own record lists."]}, "run_times": ["r²SCAN relaxation of the perfect supercell, in our DFT code (128 atoms): 78 s on 16 vCPUs (AMD EPYC).", "r²SCAN single points at the full cutoff, on the fine mesh with a search for lower electronic states, and on the coarse mesh, in our DFT code, 3 runs (128 atoms): 542 to 1,256 s each on 16 vCPUs (AMD EPYC).", "single points in PBEsol, RPBE, optB86b-vdW, in our DFT code, 3 runs (128 atoms): 111 to 2,920 s each on 8 vCPUs (AMD EPYC, Intel Xeon).", "relaxations of a reference crystal or molecule in each functional, in our DFT code, 8 runs (1 to 2 atoms): 7 to 22 s each on 8 vCPUs (AMD EPYC, Intel Xeon).", "a search for single sites' forms with the learned potential PET-OMat-S 1.0, which only proposes structures, 2 runs (128 atoms): 68 to 101 s each on 4 vCPUs (AMD EPYC).", "r²SCAN relaxations of one site, in our DFT code, 2 runs (128 atoms): 95 to 255 s each on 8 vCPUs (AMD EPYC, Intel Xeon).", "a search for forms and paths with the learned potential PET-OMat-S 1.0, which only proposes structures, 2 runs (129 atoms): 1,963 to 4,908 s each on 8 vCPUs (AMD EPYC).", "a stretch of the search for the lowest path, which is many r²SCAN relaxations and elastic bands, in our DFT code, 8 runs (129 atoms): 2,839 to 4,342 s each on 16 vCPUs (AMD EPYC, Intel Xeon).", "a stretch of the search for the lowest path, which is many r²SCAN relaxations and elastic bands, in our DFT code (129 atoms): 112 s on one H100.", "r²SCAN single points at the full cutoff, on the fine mesh with a search for lower electronic states, and on the coarse mesh, in our DFT code, 4 runs (129 atoms): 37 to 66 s each on one H100.", "single points in PBEsol, RPBE, optB86b-vdW, in our DFT code (129 atoms): 48 s on one H100."]}